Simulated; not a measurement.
{"formula": "Sn2(OH)2Cl6·5H2O", "space_group": "C2/c", "property": "Mössbauer parameters", "of": {"nucleus": "119Sn"}, "method": {"name": "r²SCAN+rVV10", "program": "dft", "known_error": "In our tests its isomer shifts missed 27 measured ones by 0.12 mm/s on average, and its splittings were typically a quarter off, and too large for tin(II)."}, "notes": ["The parameters are for atoms at rest. Velocities are for the γ ray of 23.87 keV. The splitting has the sign of eQVzz, for the excited level's tabulated quadrupole moment Q of −132 mb (Stone, IAEA, INDC(NDS)-0833, 2021).", "The isomer shift is against CaSnO₃ or SnO₂, from the density at the nucleus by a straight line that is fitted to the measured shifts of 27 sites. How well it ranks similar crystals hasn't been tested.", "Spin–orbit coupling is left out, which can move the gradients at and beside Sn. In our tests it moved some heavy elements' by next to nothing, and Bi's in Bi₂Se₃ by over half.", "The remaining notes are on the crystal's structure and ground state.", "In a crystal of molecules, the gap in r²SCAN+rVV10 was typically 35 to 45% narrower than by G₀W₀ in our tests."], "structure": {"cell": {"a": 12.204, "b": 7.137, "c": 16.81, "beta": 94.28}, "sites": [["Sn", "8f", 0.218, 0.1419, 0.0827], ["O", "4e", 0, 0.912, 0.25], ["O", "8f", 0.0533, 0.1895, 0.0347], ["O", "8f", 0.1008, 0.1044, 0.3742], ["O", "8f", 0.2469, 0.0958, 0.9637], ["H", "8f", 0.0098, 0.1691, 0.4309], ["H", "8f", 0.0377, 0.2862, 0.9947], ["H", "8f", 0.0504, 0.1697, 0.7245], ["H", "8f", 0.0679, 0.0361, 0.3271], ["H", "8f", 0.138, 0.2117, 0.3534], ["H", "8f", 0.1951, 0.016, 0.9303], ["Cl", "8f", 0.0905, 0.4285, 0.8799], ["Cl", "8f", 0.1598, 0.1731, 0.6035], ["Cl", "8f", 0.1778, 0.2818, 0.2048]], "relaxed_in": "r²SCAN+rVV10", "starting_structure": "a calculated one from the Materials Project"}, "values": {"sites": {"Sn": {"isomer_shift_mm_per_s": 0.35, "quadrupole_splitting_mm_per_s": -0.55, "Vzz_1e21_V_per_m2": 6.62, "asymmetry": 0.26, "Vzz_axis": "towards a neighbouring O"}}}, "ground_state": {"method": "r²SCAN+rVV10", "program": "dft", "energy_above_hull_meV_per_atom": 6, "magnetic_order": "none"}, "notes_on_the_results": {"notes": ["By Löwdin's projections, Sn's valence shell holds 0.93 s and 1.60 p electrons, of which the p orbital along the axis of Vzz holds 0.53 electrons, and the two across it 0.53 each on average. These counts move charge from anions to cations, so they compare only between sites with like neighbours, and to about 0.03 electron. In our tests an imbalance of under 0.2 electron followed the gradient poorly. In a few test crystals an s electron was worth about +3.6 mm/s of shift, and a p electron −0.4."]}, "run_times": {"this_property": ["r²SCAN+rVV10 single point with electric field gradients (54 atoms, 54 k-points): 17 s on 16 vCPUs (AMD EPYC).", "r²SCAN+rVV10 single point (54 atoms, 54 k-points): 25 s on 16 vCPUs (AMD EPYC).", "Together these used 11 vCPU-minutes."]}}